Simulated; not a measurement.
{"formula": "Cs4Pa3UO12", "space_group": "Im-3m", "property": "Bader charges", "method": {"name": "r²SCAN, with Bader's analysis of the density", "program": "our DFT code", "known_error": "In our tests on over 100 crystals, our DFT code's and VASP's mean charges of an element differed by 0.01 e in the median, and by about 0.3 e at most, in perchlorates, where our DFT code's match a calculation with all the electrons."}, "notes": ["A Bader charge is not an oxidation state: in a salt it's usually smaller, and in an alloy it also counts how the atoms share the space.", "Our own script averages the atoms' charges, and gives any maximum of the density on a bond between two like atoms of a non-metal or metalloid to those atoms.", "The values leave out spin–orbit coupling.", "The remaining notes are on the crystal's structure and ground state.", "Few compounds of Pa have been made, so a missing competing phase is likelier than usual.", "A partly filled 5f shell has several states in r²SCAN, and a calculation can end in one that is up to 0.1 eV per atom above the lowest, with another gap and another ranking of the magnetic orders.", "The ground state's moments on uranium are the spins alone, without the orbital moments that spin–orbit coupling brings. The real moments on uranium, and their order, may be quite different, or they may vanish.", "r²SCAN puts the filled 5f levels of uranium too high and the empty ones too low, so the real gap may be much wider than r²SCAN's, as it was by 1.5 to 2 eV in our tests of three dioxides.", "With spin–orbit coupling a gap in r²SCAN is usually too narrow, so it needn't be nearer the real one than the gap without.", "r²SCAN can choose the wrong magnetic order, or give one to a crystal that really has none."], "caution": "The crystal's structure or ground state is in some doubt; see the notes after the results.", "values": {"mean_charges_e": {"Cs": 0.82, "Pa": 2.95, "U": 2.8, "O": -1.25}, "mean_basin_volumes_Å3": {"Cs": 27.9, "Pa": 15.8, "U": 15.6, "O": 14.2}}, "structure": {"cell": {"a": 8.838}, "sites": [["Cs", "8c", 0.25, 0.25, 0.25], ["Pa", "6b", 0, 0.5, 0.5], ["U", "2a", 0, 0, 0], ["O", "12d", 0.25, 0, 0.5], ["O", "12e", 0.2486, 0, 0]], "relaxed_in": "r²SCAN", "starting_structure": "a calculated one from the Alexandria database"}, "ground_state": {"method": "r²SCAN", "program": "our DFT code", "energy_above_hull_meV_per_atom": 4, "magnetic_order": "ferromagnetic", "kind_of_order_is_decided_in_this_method": false}, "notes_on_the_results": {"notes": ["The remaining notes are on the crystal's structure and ground state.", "The magnetic order is undecided, since the lowest states are too close to rank with confidence. The spins lie 7.7 Å or more apart and hardly couple, so they would be paramagnetic at all but the lowest temperatures."]}, "run_times": {"this_property": ["Our DFT code, r²SCAN single point with Bader charges (20 atoms, 6×6×6 k-mesh, spin-polarised): 43 s on 16 vCPUs (Intel Xeon)."]}}